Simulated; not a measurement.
{"formula": "CeCo3B2", "space_group": "P6/mmm", "property": "sound speeds, the Debye temperature, and rough estimates of the thermal conductivity", "method": {"name": "Christoffel's equation for sound, starting from the crystal as relaxed in revPBE+D3", "program": "dft", "run_in": "revPBE+D3", "by_quantity": ["Debye temperature, longitudinal speed of sound, transverse speed of sound: revPBE+D3, from the elastic constants"], "in_general": "The elastic constants, from strained cells in the ground state's own method, give the speeds and the Debye temperature. Cahill's model gives the conductivity of a glass, and Slack's formula a rough one for the crystal, with no scattering calculated and the anharmonicity guessed from Poisson's ratio. In our test on 51 measured crystals, with r²SCAN's elastic constants, Slack's was typically off by a factor of 2.6, either way. The ground state's own program gives the stresses. Our own scripts fit the elastic constants to them, and apply the published formulas."}, "values": {"longitudinal_sound_speed_of_a_polycrystal_in_km/s": 6.73, "shear_sound_speed_of_a_polycrystal_in_km/s": 3.81, "Debye_mean_of_the_sound_speeds_in_km/s": 4.23, "highest_sound_speed_in_any_direction_in_km/s": 6.93, "lowest_sound_speed_in_any_direction_in_km/s": 3.32, "acoustic_impedance_of_a_polycrystal_in_MRayl": 59.3, "Debye_temperature_from_the_elastic_constants_in_K": 573, "least_lattice_thermal_conductivity_at_300_K_by_Cahill's_model_in_W/(m_K)": 1.33, "lattice_thermal_conductivity_at_300_K_by_Slack's_formula_in_W/(m_K)": null}, "structure": {"cell": {"a": 4.976, "c": 2.975}, "sites": [["Ce", "1a", 0, 0, 0], ["Co", "3g", 0.5, 0, 0.5], ["B", "2c", "1/3", "2/3", 0]], "relaxed_in": "revPBE+D3", "starting_structure": "a measured one from the Crystallography Open Database"}, "notes_on_the_results": {"notes": ["Sound, from the elastic constants by the DFT code's revPBE+D3: in a polycrystal 6.73 km/s lengthwise and 3.81 in shear, from a bulk modulus of 228 GPa, a shear modulus of 128 GPa and a density of 8.81 g/cm³. Its acoustic impedance is 59.3 MRayl.", "The three waves' speeds in km/s are 6.93, 4.30 and 3.84 along a; 6.05, 3.84 and 3.84 along c. Over all directions they range from 3.32 to 6.93.", "Debye temperature: 573 K, from a mean speed of 4.23 km/s, which is over the single crystal's directions and weights the slowest waves most.", "Cahill's model gives 1.33 W/(m K) at 300 K for the conductivity that its lattice would have as a glass, which is roughly the least that it could have.", "In revPBE+D3 it is a metal, whose electrons carry and scatter heat, so Slack's estimate is left out."]}, "run_times": {"this_calculation": ["revPBE+D3 relaxation in a fixed cell for the elastic constants, 4 runs (6 atoms, 4,508 k-points): from 4 s (1 step) to 57 s (3 steps) on 16 vCPUs, summing to 1.7 min."]}}